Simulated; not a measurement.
{"formula": "SrCa3La2Sb2O12", "space_group": "P1", "property": "effective masses", "method": {"name": "r²SCAN without spin–orbit coupling or phonons, as the bare bands' conductivity masses, averaged over each edge's carriers at 300 K", "program": "The DFT code and BoltzTraP2 26.3.1", "known_error": "We have no test on bands as narrow as its holes', whose masses depend strongly on the functional, and whose real carriers often hop as small polarons, while in our tests the electrons' masses of 12 semiconductors were 8% off HSE06's."}, "notes": ["A carrier's mass is the harmonic mean over directions.", "The distance to the next band is the least at one k-point, among the states within 0.1 eV of the edge.", "Coordinates of k are in the reciprocal axes of the conventional cell.", "The remaining notes are on the crystal's structure and ground state.", "The gap in r²SCAN is typically 20 to 30% too narrow, by our tests."], "values": {"electron_mass_mₑ": 0.66, "electron_masses_by_direction_mₑ": {"at 4° from the normal to the ac plane": 0.62, "at 2° from a": 0.67, "at 4° from c": 0.69}, "electron_density_of_states_mass_mₑ": 0.63, "effective_density_of_conduction_states_at_300_K_per_cm3": 1.3e+19, "conduction_bottom_at": "Γ", "distance_to_the_next_conduction_band_eV": 0.2, "hole_mass_mₑ": 5.4, "hole_masses_by_direction_mₑ": {"at 5° from the normal to the ac plane": 3.8, "at 3° from a": 5.0, "at 6° from the normal to the ab plane": 10}, "hole_density_of_states_mass_mₑ": 6.6, "effective_density_of_valence_states_at_300_K_per_cm3": 4.3e+20, "valence_top_at": "near k = (0.04, −0.48, 0.32)", "distance_to_the_next_valence_band_eV": 0.0}, "structure": {"cell": {"a": 5.719, "b": 5.911, "c": 8.215, "alpha": 90.05, "beta": 90.09, "gamma": 90.08}, "sites": [["Sr", "1a", 0.0003, -0.0008, 0.0018], ["Ca", "1a", 0.4883, 0.9548, 0.7495], ["Ca", "1a", 0.5005, 0.4031, 0.5016], ["Ca", "1a", 0.9864, 0.4476, 0.2534], ["La", "1a", 0.4722, 0.5019, -0.0004], ["La", "1a", 0.9754, 0.8988, 0.4981], ["Sb", "1a", 0.4854, 0.9536, 0.2541], ["Sb", "1a", 0.9897, 0.4506, 0.7476], ["O", "1a", 0.1005, 0.4926, 0.5199], ["O", "1a", 0.1749, 0.7249, 0.8073], ["O", "1a", 0.2042, 0.7662, 0.2124], ["O", "1a", 0.2703, 0.2682, 0.8039], ["O", "1a", 0.314, 0.2365, 0.1923], ["O", "1a", 0.3811, 1.0058, 0.4827], ["O", "1a", 0.5756, 0.9071, 0.0221], ["O", "1a", 0.6663, 0.6747, 0.3161], ["O", "1a", 0.7103, 0.6369, 0.6944], ["O", "1a", 0.7704, 0.1334, 0.3021], ["O", "1a", 0.8131, 0.1709, 0.6892], ["O", "1a", 0.8798, 0.4209, 0.9792]], "relaxed_in": "r²SCAN", "starting_structure": "a calculated one from the Materials Project"}, "ground_state": {"method": "r²SCAN", "program": "dft", "energy_above_hull_meV_per_atom": 0, "magnetic_order": "none"}, "run_times": {"this_property": ["r²SCAN single point with band energies, 5 runs (20 atoms, 36 k-points): from 29 s (bands at 98 k-points) to 43 s (bands at 290 k-points) on 16 vCPUs (AMD EPYC), summing to 3.1 min.", "r²SCAN single point with band energies (20 atoms, 36 k-points, bands at 1 k-point): 24 s on 4 vCPUs (AMD EPYC).", "BoltzTraP2, band interpolation and Boltzmann transport (20 atoms, 8 bands, 607 irreducible k-points): 8 s on 4 vCPUs (AMD EPYC).", "Together these used 51 vCPU-minutes."]}}